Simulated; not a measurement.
{"formula": "Na2Cu2HfSe4", "space_group": "C2/m", "property": "refractive index and optical absorption", "method": {"name": "r²SCAN by independent particles, moved to HSE06's gap, without excitons, local fields, phonons or spin–orbit coupling", "program": "dft"}, "notes": ["Optical spectrum by independent particles, in the DFT code with r²SCAN, without excitons, local fields, phonons or spin–orbit coupling. Every transition is moved up by 0.54 eV, which makes the least direct gap 0.62 eV, as in HSE06. That is also its band gap.", "The remaining notes are on the crystal's structure and ground state.", "r²SCAN puts Cu's and Ag's filled d levels too high, so such a compound's gap is typically 0.6 to 1.1 eV too narrow, and can close."], "caution": "Some of these results are doubtful; see the notes after them.", "values": {"refractive_index_at_589_nm": null, "onset_of_direct_absorption_at_1_per_μm_eV": null}, "structure": {"cell": {"a": 14.226, "b": 3.863, "c": 7.375, "beta": 112.46}, "sites": [["Na", "4i", 0.1381, 0, 0.5659], ["Cu", "4i", 0.3152, 0, 0.0102], ["Hf", "2a", 0, 0, 0], ["Se", "4i", 0.203, 0, 0.2061], ["Se", "4i", 0.4886, 0, 0.2469]], "relaxed_in": "r²SCAN", "starting_structure": "a calculated one, made by putting other elements into a structure from the Materials Project or the Crystallography Open Database and relaxing it with the learned potential PET-OMat"}, "ground_state": {"method": "r²SCAN", "program": "dft", "energy_above_hull_meV_per_atom": 16, "magnetic_order": "none"}, "notes_on_the_results": {"notes": ["The unshifted direct gap is under 0.15 eV. The dipoles grow as one over that gap, and a shift doesn't shrink them, so the absorption near the edge can be far too high. So none of the figures in these notes is given as a value.", "The transition across r²SCAN's least direct gap, at Γ, is weak: its Kane energy 2|p|²/m is 0.02 eV, as a mean over polarisations. The first one at that point whose mean Kane energy is 1 eV or more lies 1.62 eV higher.", "Averaged over polarisations, absorption reaches 1 per μm (10⁴ cm⁻¹) at 1.00 eV, which is 0.38 eV above the band gap of 0.62 eV, and 10 per μm at 2.39 eV. At 589 nm (2.10 eV) it is 3.6 per μm. Direct absorption that is under 1 per μm, but can still matter in a thick piece, begins at the least direct gap of 0.62 eV.", "Some polarisation reaches 1 per μm at 0.64 eV, and at 2.29 eV all of them do, a spread of 1.66 eV. The first polarisation lies along b and the last nearly perpendicular to the bc plane, 90° apart. In between, the strongest absorption falls back to 0.86 per μm, at 1.44 eV.", "Up to 8 eV, the mean ε₂, smoothed by 0.1 eV, has peaks of 0.61 at 1.1 eV, 9.8 at 2.7 eV and 8.5 at 5.7 eV.", "With the ions held, the mean permittivity is 8.12 in the static limit, for a long-wave index of 2.85 and a birefringence of 0.360. At 589 nm the mean refractive index is 3.23 (2.81 nearly perpendicular to the ab plane, 3.04 along b and 3.77 at 3° from a), with a birefringence of 0.962. That photon's energy lies above the direct gap, so the index there is the real part of a complex one, and can change fast with the wavelength. The mean index rises by 0.6307 from 656 to 486 nm, for an Abbe number of 3.5, which doesn't count, since the crystal absorbs at or near those wavelengths.", "Sunlight (AM1.5G) offers 61.5 mA/cm² above the band gap of 0.62 eV, of which a film 500 nm thick on a mirror, with no reflection at its front, absorbs 45.7. With only the radiative loss of a perfect absorber with that gap, the film's efficiency would be 14.5%.", "The shift exceeds the gap that it corrects, so the strength of the absorption near the edge is uncertain."], "on_the_method": {"known_error": "Our tests don't cover a spectrum that fails its checks."}}, "run_times": {"this_property": ["HSE06 single point with band energies, 2 runs (9 atoms, 80 k-points): 27 s (bands at 5 k-points) and 50 s (bands at 2 k-points) on 16 vCPUs (Intel Xeon).", "HSE06 single point (9 atoms, 80 k-points): 18 s on 16 vCPUs (AMD EPYC).", "r²SCAN single point with independent-particle optics (9 atoms, 384 k-points, 115 bands, k·p interpolation between the k-points): 54 s on 16 vCPUs (Intel Xeon).", "r²SCAN single point with independent-particle optics (9 atoms, 384 k-points, 1 k-point for the optics, 17 empty bands): 19 s on 16 vCPUs (Intel Xeon).", "Together these used 45 vCPU-minutes."]}}